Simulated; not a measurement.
{"formula": "Sr2Si", "space_group": "Pnma", "property": "point defect", "of": {"defect": "Na on Sr's site", "site": ["Sr", "4c", 0.1506, 0.25, 0.5785]}, "method": {"name": "r²SCAN supercell at one k-point, searched from several starting structures in PBEsol, corrected for its size, and set against HSE06's band edges", "program": "VASP 6.6.1, with our DFT code for the band edges and the permittivity, and pydefect 0.10.1 for the correction", "known_error": "Twenty-four acceptors' levels were 0.26 eV from measured ones on average, and mostly too deep; formation energies were 0.5 eV off for Schottky and Frenkel pairs, nearly all in halides, and a like calculation of neutral oxygen vacancies was 0.8 eV off."}, "notes": ["Charges from +1 to −1 were calculated, in a supercell of 48 atoms whose images lie 12.6 Å apart. There, at one mean-value k-point, away from Γ, VASP relaxed eleven defect structures with PBEsol, and then, with r²SCAN, the best at each charge that the defect held. A relaxation stops, often at its first step in the second functional, once it is predicted to gain under 4 meV more in the first or 8 meV in the second, and that gain is counted. One that runs out of steps may have up to 50 meV left. The size correction (after Kumagai and Oba) uses a static permittivity of 22 to 26 by axis. Of two sites it is on the one that is lowest at a charge of −1, by 0.07 eV in PBEsol. Its other charges were started only there, and on another site its levels may differ.", "Aligned by the mean electrostatic potential, HSE06's valence-band top lies 0.21 eV below r²SCAN's, and its conduction-band bottom 0.01 eV below r²SCAN's, whose gap is 0.62 eV with the supercell's settings. Unless it is said below, a deep level stays put while those edges move, so its depth changes by that edge's shift.", "Only the nearest neighbours are listed, so longer bonds may be left out."], "caution": "Some of these results are doubtful; see the notes after them.", "structure": {"cell": {"a": 8.132, "b": 5.142, "c": 9.58}, "sites": [["Sr", "4c", 0.0187, 0.25, 0.1739], ["Sr", "4c", 0.1506, 0.25, 0.5785], ["Si", "4c", 0.2532, 0.25, 0.8985]], "relaxed_in": "r²SCAN", "starting_structure": "a measured one from the Crystallography Open Database"}, "values": {"host_band_gap_eV": 0.82, "stable_charges": [0, -1], "transition_levels": [{"charges": "0/-1", "above_valence_band_eV": 0.01, "below_conduction_band_eV": 0.81, "kind": "shallow acceptor"}], "formation_energy_with_fermi_level_at_valence_band_top_eV": {"0": 0.98, "-1": 1.0}, "formation_energy_with_fermi_level_in_mid_gap_eV": 0.59, "growth_for_these_energies": {"favours_the_defect": "most", "chemical_potentials_from_elements_at_0_K_eV": {"Na": 0.0, "Sr": -0.29}, "in_equilibrium_with": ["elemental Na", "solid SrSi from the Materials Project"]}}, "ground_state": {"method": "r²SCAN", "program": "our DFT code", "energy_above_hull_meV_per_atom": 0, "magnetic_order": "none"}, "notes_on_the_results": {"notes": ["The level (0/−1) is shallow: no deeper state of its hole was found by a search that began in PBEsol, and a hydrogen-like model with a calculated band mass of 0.5 free-electron masses binds it by roughly 0.011 eV.", "At a charge of −1, it has 4 Si at 3.21 to 3.26 Å and 8 Sr at 3.61 to 3.87 Å, where Sr had 4 Si at 3.18 to 3.24 Å and 8 Sr at 3.76 to 4.02 Å.", "These numbers aren't settled, and are only for information. With the Fermi level at the valence-band top, the formation energy came out at 3.26 eV at a charge of +1.", "The remaining notes are on the crystal's structure and ground state.", "At its size, the gap in r²SCAN is typically 20 to 40% too narrow, by our tests, and can be under half the real one."]}, "run_times": {"this_property": ["Our DFT code, r²SCAN single point (12 atoms, 24 k-points): 4 s on 4 vCPUs (Intel Xeon 6975P-C).", "Our DFT code, HSE06 single point with band energies (12 atoms, 54 k-points, bands at 3 k-points): 86 s on 32 vCPUs (AMD EPYC).", "Our DFT code, r²SCAN single point with band energies (12 atoms, 54 k-points, bands at 4 k-points): 6 s on 4 vCPUs (AMD EPYC 9R45).", "Our DFT code, r²SCAN DFPT Γ-point phonons, permittivity and Born charges with their ground state (12 atoms, 108 k-points, further k-points of its own for the field's response): 5.6 min on 4 vCPUs (Intel Xeon 6975P-C).", "pydefect, finite-size charge corrections, 10 runs: 2 to 3 s each on 4 vCPUs (AMD EPYC), summing to 26 s.", "Its runs, timed or not, include those on the perfect crystal, and any on an element, but not those behind its hull of competing phases."]}}